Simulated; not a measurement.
{"formula": "KTlSiTe2S", "space_group": "C2/m", "property": "effective masses", "method": {"name": "r²SCAN+rVV10 without spin–orbit coupling or phonons, as the bare bands' conductivity masses, averaged over each edge's carriers at 300 K", "program": "The DFT code and BoltzTraP2 26.3.1", "known_error": "In our tests against HSE06 with spin–orbit coupling, r²SCAN's mean masses were 8% off for the electrons of 12 semiconductors and 13% off for the holes of nine, which were mostly too light."}, "notes": ["A carrier's mass is the harmonic mean over directions.", "The distance to the next band is the least at one k-point, among the states within 0.1 eV of the edge.", "Spin–orbit coupling on its heavy atoms can change the masses markedly.", "Coordinates of k are in the reciprocal axes of the conventional cell.", "The remaining notes are on the crystal's structure and ground state.", "The gap in r²SCAN+rVV10 is typically 20 to 30% too narrow, by our tests."], "structure": {"cell": {"a": 13.699, "b": 6.93, "c": 10.13, "beta": 125.87}, "sites": [["K", "4i", 0.2405, 0, 0.8475], ["Tl", "4i", 0.389, 0, 0.6139], ["Si", "4i", 0.1029, 0, 0.1713], ["Te", "4i", 0.0869, 0, 0.4009], ["Te", "4i", 0.3111, 0, 0.2483], ["S", "4g", 0, 0.2352, 0]], "relaxed_in": "r²SCAN+rVV10", "starting_structure": "a calculated one from the Open Quantum Materials Database"}, "values": {"electron_mass_mₑ": 0.96, "electron_masses_by_direction_mₑ": {"at 8° from a": 0.45, "at 8° from the normal to the ab plane": 1.8, "along b": 2.9}, "electron_density_of_states_mass_mₑ": 2.1, "effective_density_of_conduction_states_at_300_K_per_cm3": 7.6e+19, "conduction_bottom_at": "near k = (1, 0.19, 0)", "distance_to_the_next_conduction_band_eV": 0.3, "hole_mass_mₑ": 0.54, "hole_masses_by_direction_mₑ": {"along b": 0.19, "at 7° from a": 3.6, "at 7° from the normal to the ab plane": 16}, "hole_density_of_states_mass_mₑ": 3.4, "effective_density_of_valence_states_at_300_K_per_cm3": 1.6e+20, "valence_top_at": "near k = (0.02, 0.54, −0.41)", "distance_to_the_next_valence_band_eV": 0.04}, "ground_state": {"method": "r²SCAN+rVV10", "program": "dft", "energy_above_hull_meV_per_atom": 10, "magnetic_order": "none"}, "run_times": {"this_property": ["r²SCAN+rVV10 single point with band energies, 6 runs (12 atoms, 30 k-points): from 13 s (bands at 46 k-points) to 48 s (bands at 254 k-points) on 16 vCPUs (Intel Xeon), summing to 2.7 min.", "r²SCAN+rVV10 single point with band energies (12 atoms, 30 k-points, bands at 2 k-points): 14 s on 4 vCPUs (Intel Xeon).", "BoltzTraP2, band interpolation and Boltzmann transport (12 atoms, 4 bands, 805 irreducible k-points): 28 s on 4 vCPUs (Intel Xeon).", "Together these used 46 vCPU-minutes."]}}